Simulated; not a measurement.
{"formula": "Sc3ZrAu4", "space_group": "R-3m", "property": "orbital make-up of the electronic states", "method": {"name": "r²SCAN, with Löwdin's projections of the states", "program": "our DFT code", "known_error": "In our tests on 61 crystals, our DFT code and VASP agreed within 0.05 eV on a centre and 1 point on a share nine times in ten, but another choice of orbitals often changes a share by 10 to 60% of itself, and typically moves a centre by 0.1 eV, or by 0.3 for an early metal's d and 0.7 for a metal's p."}, "notes": ["Our DFT code projects the states on free atoms' orbitals, made orthogonal by Löwdin's method, and our own script averages over energy, so counts and shares are approximate.", "A shell's centre is the mean energy of the middle 80% of its filled states, over all its element's atoms, and its marks are the means around their 10% and 90% points. Its count includes its share of the bonds, so a formally empty shell has one too.", "Energies are from the Fermi level, and states are counted down to −12 eV, or −17 for Sc 3d and Zr 4d. A shell may have gaps between its marks, so its centre is a mean and needn't be a level. Weight in a distant band can pull a mark far out, and the centre too.", "Densities of states are of both spins, and are converged to about 5%, except beside narrow peaks and in dips. Those at the Fermi level are averaged over about 0.1 eV, so beside a steep edge they take in its tail.", "The rest of the states lies in shells that aren't named, such as most elements' outer s, or in no orbital, as between the atoms. Most metals' empty p shells aren't projected on, so their neighbours' counts and shares take in part of that weight.", "The d shell of Sc is wide enough to take in part of the neighbours' states, so its weight in the filled states and at the Fermi level can be too high.", "These states are calculated without spin–orbit coupling, which would split Au 5d."], "caution": "The crystal's structure or ground state is in some doubt; see the notes after the results.", "values": {"filled_shells": {"Sc 3d": {"electrons_per_atom": 1.8, "centre_eV": -2.49, "lower_mark_eV": -5.9, "upper_mark_eV": -0.2}, "Zr 4d": {"electrons_per_atom": 3.2, "centre_eV": -2.46, "lower_mark_eV": -6.0, "upper_mark_eV": -0.3}, "Au 5d": {"electrons_per_atom": 9.6, "centre_eV": -5.28, "lower_mark_eV": -6.1, "upper_mark_eV": -4.1}}, "states_at_the_fermi_level_per_eV_per_atom": 0.87, "mean_states_per_eV_per_atom_in_ranges_from_the_fermi_level": {"−1.5 to 0 eV": 0.59, "−0.3 to 0 eV": 0.66, "0 to 0.3 eV": 1.08, "0 to 1.5 eV": 1.14}, "shares_at_the_fermi_level_percent": {"Sc 3d": 46, "Zr 4d": 27, "Au 5d": 7, "the rest": 20}, "states_at_the_fermi_level_per_eV_per_atom_of_its_element": {"Sc 3d": 1.05, "Zr 4d": 1.88, "Au 5d": 0.12}}, "structure": {"cell": {"a": 4.789, "c": 23.61}, "sites": [["Sc", "3a", 0, 0, 0], ["Sc", "6c", 0, 0, 0.2512], ["Zr", "3b", 0, 0, 0.5], ["Au", "6c", 0, 0, 0.1238], ["Au", "6c", 0, 0, 0.3746]], "relaxed_in": "r²SCAN", "starting_structure": "a calculated one from the Alexandria database"}, "ground_state": {"method": "r²SCAN", "program": "our DFT code", "energy_above_hull_meV_per_atom": 41, "magnetic_order": "none"}, "notes_on_the_results": {"notes": ["Within 1.5 eV of the Fermi level the density of states, per eV and atom and averaged over about 0.1 eV, is highest (1.52) at +0.55 eV. Within 1.5 eV of the Fermi level it is lowest (0.48) at the lower end of that range.", "The remaining notes are on the crystal's structure and ground state.", "Another structure of this formula, one from our own calculations in space group Cm, lies 41 meV per atom below the crystal."]}, "run_times": {"this_property": ["Our DFT code, r²SCAN single point with density of states (8 atoms, 9×9×9 k-mesh, 16×16×16 k-mesh for the density of states): 27 s on 16 vCPUs (AMD EPYC)."]}}